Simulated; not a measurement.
{"material": "amorphous SiO₂/largely crystalline HfO₂ with an oxide layer of 75% Sn and 25% Na", "family": "dipole layers between amorphous silica and largely crystalline hafnia", "design": {"dopant": "Na", "codopant": "Sn", "share": 75}, "added_cations_1e14_per_cm2": {"Na": 1.81, "Sn": 5.44}, "method": "Learned potentials made this structure. NEP89 quenched the two films, and PET-MAD relaxed them, and then, with every mass set to 25 u, melted the middle of the stack at 5000 K, held it at 3200 K for 4.5 ps, cooled it to 1400 K in 9 ps and then to 100 K, and relaxed it. r²SCAN at 500 eV (PAW, Γ point, dipole correction) then relaxed it for up to 12 steps, towards 0.12 eV/Å. Atoms tagged 0 stayed where the potentials put them, and those tagged 2 moved as one body. The undoped stacks' and crystalline oxides' values were calculated beforehand in the DFT code, with the same PAW files. A threshold shift is the vacuum step of a blank, which is the same stack with a layer of HfO₂, less this stack's.", "check_against_measurements": "This method missed its check: for six elements, differences between mean shifts were 0.32 V off, where 0.25 was allowed and predicting no change gives 0.44. That supports a large change's direction, and not its size. The other quantities are unchecked. No measured shift was compared for Na. No measured shift was compared for Sn.", "limits": "There is no silicon channel, gate metal or fixed charge, and the layer was put at the interface by hand. The potentials have no explicit long-range electrostatics. PET-MAD's energies favour large dipoles more than r²SCAN's do, so it probably exaggerates differences between layers. The slab's free faces can set its gap. The melt's height is fixed by an assumed volume for each oxide, which the added thickness mostly repeats.", "note": "This is one small glass. Its step scatters from glass to glass by 0.6 to 1.2 V, depending on the layer, so only the mean of many is a prediction. A state's shares are as the DFT code divides it among the atoms, and another division would give other shares.", "zero_of_the_shifts": "The blank only adds HfO₂ to HfO₂, which should shift nothing, yet its vacuum step lies 0.26 ± 0.05 V from that of the stack with no layer, for an unknown cause. So the zero of these shifts is unsure by about that much, and those from the blank were mostly more negative than the measured ones.", "threshold_shift_of_all_cells_V": {"mean": -0.454, "standard_error": 0.077, "cells": 123, "mean_from_the_stack_with_no_layer": -0.196}, "r2SCAN": {"vacuum_step_hafnia_less_silica_eV": -2.003, "slab_gap_eV": 1.553, "highest_filled_state_shares": {"Si": 0.05, "O": 0.94, "Hf": 0.0, "Sn": 0.0, "Na": 0.01}, "lowest_empty_state_shares": {"Si": 0.01, "O": 0.55, "Hf": 0.07, "Sn": 0.37, "Na": 0.0}, "threshold_shift_V": 0.171, "largest_force_left_eV_per_angstrom": 0.062, "dopants": {"Na": {"effective_coordination_number": 4.38, "oxygen_bond_angstrom": 2.404, "share_of_its_oxygens_on_Si": 1.0, "share_of_its_oxygens_on_Hf": 0.0}, "Sn": {"effective_coordination_number": 4.88, "oxygen_bond_angstrom": 2.008, "share_of_its_oxygens_on_Si": 0.25, "share_of_its_oxygens_on_Hf": 0.62}}, "Si_O_Si_bridges": 42, "oxygens_on_one_Si": 12, "O_O_bonds": 0}, "structure_from_the_learned_potentials": {"cell_angstrom": [10.5, 10.5, 29.0], "elements": "Si O O O O Si O Si O O O O O O O O Si O O O O Si Si O Si Si Si Si O O O O O O O O O Si O O O Si Si O O O Si O Si Si Si Si O O Si O O O O O O O Si Si O O Si Si O Si O O Hf O O O Hf O O Hf O Hf Hf Hf O O O Hf Hf Hf O O O O O O O O O O O Hf O Hf Hf O O O Hf Hf O Hf O Hf O O O O O Hf Hf O O O O O Hf O O O O Hf Hf O Hf O O O O O O O Hf Hf Sn O O O Na Na O Sn Sn O O O O Sn O O Sn O Sn O O", "tags": "111110011001101000000000011101110111111111001001100110110110101100000001212111111121211212121212122122221121111111212222212221112212211122221222111111111111111111111", "positions_angstrom": [[1.053, 9.15, 13.208], [7.19, 4.81, 11.932], [7.04, 7.372, 15.345], [2.989, 6.996, 11.123], [4.074, 0.022, 10.397], [8.188, 0.898, 6.775], [1.486, 5.811, 5.126], [2.602, 0.316, 11.038], [8.515, 5.53, 16.727], [5.612, 6.841, 7.122], [10.018, 4.666, 8.385], [8.151, 7.247, 11.574], [4.57, 8.313, 14.286], [2.063, 1.444, 7.746], [8.839, 9.273, 10.216], [3.98, 1.221, 5.797], [5.26, 0.381, 6.368], [0.76, 6.857, 7.441], [5.217, 0.581, 7.968], [10.128, 4.132, 5.879], [8.543, 2.496, 7.101], [6.962, 6.324, 7.921], [1.515, 7.2, 6.035], [6.756, 0.891, 5.963], [4.861, 9.972, 9.077], [2.896, 5.464, 10.539], [9.55, 2.321, 10.487], [8.344, 1.011, 12.939], [9.312, 0.175, 5.8], [6.492, 4.425, 18.319], [5.605, 6.963, 11.847], [4.092, 4.816, 9.78], [3.102, 7.544, 6.249], [10.269, 8.743, 12.311], [9.047, 7.593, 18.028], [2.193, 10.003, 12.382], [6.263, 9.413, 9.673], [1.609, 3.131, 11.947], [1.593, 10.335, 9.888], [10.33, 1.619, 9.225], [6.798, 5.83, 9.551], [6.85, 3.793, 13.195], [1.259, 4.335, 5.839], [4.125, 8.691, 8.383], [1.44, 5.668, 9.743], [7.865, 5.227, 7.055], [2.407, 1.551, 6.116], [7.915, 9.914, 12.657], [8.656, 4.192, 15.774], [0.943, 5.465, 8.262], [9.067, 4.085, 7.134], [7.74, 9.171, 9.052], [9.395, 1.25, 11.726], [0.387, 9.993, 7.665], [8.746, 8.8, 11.757], [2.47, 1.895, 11.338], [1.448, 0.438, 5.42], [8.274, 3.095, 10.039], [7.7, 4.281, 14.486], [7.754, 7.709, 8.354], [0.205, 3.331, 11.159], [8.077, 10.421, 8.12], [6.853, 6.258, 11.201], [1.003, 3.209, 15.063], [0.643, 8.482, 5.482], [5.111, 9.277, 6.043], [0.287, 9.986, 6.042], [4.492, 8.036, 6.927], [2.027, 2.975, 5.382], [0.948, 0.635, 8.666], [1.867, 4.512, 7.342], [2.404, 4.508, 11.813], [8.547, 9.682, 22.336], [5.947, 6.226, 19.949], [4.666, 9.675, 23.822], [6.453, 7.845, 18.051], [1.63, 3.998, 19.896], [5.862, 2.686, 19.979], [8.986, 1.141, 14.423], [5.274, 7.764, 15.999], [1.922, 7.82, 13.564], [4.996, 8.029, 19.755], [0.713, 0.92, 23.433], [4.852, 0.938, 19.786], [7.432, 0.933, 22.053], [4.701, 5.85, 16.356], [9.152, 9.547, 20.141], [5.964, 0.928, 23.446], [7.218, 9.831, 17.805], [3.304, 6.166, 22.342], [3.546, 9.686, 20.167], [1.858, 9.668, 23.86], [0.748, 5.754, 19.399], [4.667, 6.169, 23.823], [3.47, 6.279, 20.237], [1.859, 6.165, 23.86], [6.054, 1.154, 17.952], [7.112, 6.181, 23.874], [1.862, 2.666, 23.859], [8.652, 6.264, 20.199], [4.717, 4.425, 21.858], [0.715, 7.918, 23.437], [4.713, 0.923, 21.861], [0.714, 4.418, 23.436], [2.378, 9.777, 18.193], [10.169, 4.126, 15.172], [4.67, 2.677, 23.815], [3.016, 9.96, 16.315], [7.509, 6.17, 18.574], [10.078, 7.711, 19.741], [8.569, 0.834, 18.1], [7.402, 2.596, 18.508], [5.8, 9.817, 16.366], [10.109, 0.407, 15.887], [9.96, 0.932, 21.849], [8.344, 2.991, 16.77], [9.964, 7.926, 21.853], [4.717, 7.917, 21.864], [9.917, 9.681, 23.807], [5.963, 4.428, 23.448], [8.55, 6.181, 22.342], [0.575, 9.822, 14.597], [7.435, 7.929, 22.056], [7.113, 2.679, 23.868], [7.109, 9.679, 23.865], [6.114, 9.782, 19.667], [4.847, 4.466, 19.704], [8.687, 9.44, 16.321], [2.186, 0.918, 22.045], [9.918, 6.176, 23.815], [8.6, 2.456, 20.112], [8.548, 2.682, 22.337], [3.303, 9.669, 22.343], [1.415, 8.232, 19.177], [9.925, 0.922, 19.602], [3.073, 4.573, 18.476], [9.961, 4.43, 21.852], [2.19, 7.916, 22.052], [7.434, 4.434, 22.057], [2.186, 4.417, 22.047], [3.364, 2.89, 20.311], [9.92, 2.678, 23.809], [5.966, 7.925, 23.451], [3.302, 2.669, 22.338], [4.437, 0.822, 16.49], [7.206, 2.219, 12.844], [3.838, 7.993, 18.065], [3.266, 5.804, 14.0], [6.026, 3.581, 9.908], [9.524, 5.203, 10.658], [4.596, 2.607, 15.861], [8.891, 7.455, 15.952], [1.523, 6.332, 14.907], [3.496, 1.008, 18.324], [1.556, 7.05, 16.708], [0.54, 0.03, 18.007], [0.908, 1.935, 15.994], [2.392, 6.534, 18.417], [1.349, 2.838, 13.528], [0.718, 2.426, 19.445], [4.212, 4.391, 15.133], [10.126, 6.825, 14.596], [3.902, 7.307, 12.785], [5.289, 3.994, 13.523], [2.12, 4.322, 15.571]]}, "structure_after_r2SCAN": {"cell_angstrom": [10.5, 10.5, 29.0], "elements": "Si O O O O Si O Si O O O O O O O O Si O O O O Si Si O Si Si Si Si O O O O O O O O O Si O O O Si Si O O O Si O Si Si Si Si O O Si O O O O O O O Si Si O O Si Si O Si O O Hf O O O Hf O O Hf O Hf Hf Hf O O O Hf Hf Hf O O O O O O O O O O O Hf O Hf Hf O O O Hf Hf O Hf O Hf O O O O O Hf Hf O O O O O Hf O O O O Hf Hf O Hf O O O O O O O Hf Hf Sn O O O Na Na O Sn Sn O O O O Sn O O Sn O Sn O O", "tags": "111110011001101000000000011101110111111111001001100110110110101100000001212111111121211212121212122122221121111111212222212221112212211122221222111111111111111111111", "positions_angstrom": [[1.165, 9.038, 13.144], [7.245, 4.677, 11.899], [7.269, 7.106, 15.105], [3.087, 6.918, 11.05], [4.094, -0.008, 10.402], [8.188, 0.898, 6.775], [1.486, 5.811, 5.126], [2.614, 0.286, 10.994], [8.706, 5.246, 16.519], [5.612, 6.841, 7.122], [10.018, 4.666, 8.385], [8.295, 7.073, 11.508], [4.78, 8.151, 14.188], [2.063, 1.444, 7.746], [8.877, 9.189, 10.188], [3.98, 1.221, 5.797], [5.26, 0.381, 6.368], [0.76, 6.857, 7.441], [5.217, 0.581, 7.968], [10.128, 4.132, 5.879], [8.543, 2.496, 7.101], [6.962, 6.324, 7.921], [1.515, 7.2, 6.035], [6.756, 0.891, 5.963], [4.861, 9.972, 9.077], [2.902, 5.377, 10.515], [9.557, 2.237, 10.509], [8.41, 0.802, 12.877], [9.312, 0.175, 5.8], [6.886, 4.11, 18.178], [5.745, 6.894, 11.772], [4.068, 4.673, 9.772], [3.102, 7.544, 6.249], [10.379, 8.597, 12.255], [9.488, 7.218, 17.821], [2.237, 9.988, 12.351], [6.275, 9.423, 9.674], [1.651, 3.051, 11.907], [1.594, 10.296, 9.865], [10.348, 1.63, 9.216], [6.841, 5.748, 9.513], [6.901, 3.559, 13.066], [1.259, 4.335, 5.839], [4.125, 8.691, 8.383], [1.441, 5.626, 9.748], [7.865, 5.227, 7.055], [2.407, 1.551, 6.116], [7.996, 9.707, 12.625], [8.798, 3.901, 15.577], [0.943, 5.465, 8.262], [9.067, 4.085, 7.134], [7.746, 9.168, 9.048], [9.458, 1.08, 11.676], [0.387, 9.993, 7.665], [8.852, 8.637, 11.699], [2.504, 1.878, 11.195], [1.448, 0.438, 5.42], [8.274, 3.006, 10.09], [7.699, 3.99, 14.415], [7.754, 7.709, 8.354], [0.186, 3.235, 11.241], [8.077, 10.421, 8.12], [6.959, 6.122, 11.151], [1.135, 3.024, 14.953], [0.643, 8.482, 5.482], [5.111, 9.277, 6.043], [0.287, 9.986, 6.042], [4.492, 8.036, 6.927], [2.027, 2.975, 5.382], [0.948, 0.635, 8.666], [1.867, 4.512, 7.342], [2.357, 4.483, 11.822], [9.015, 9.319, 22.148], [6.364, 5.923, 19.778], [5.134, 9.312, 23.634], [6.864, 7.547, 17.87], [2.038, 3.636, 19.732], [6.273, 2.347, 19.829], [9.055, 0.932, 14.361], [5.524, 7.477, 15.828], [2.103, 7.741, 13.476], [5.402, 7.724, 19.565], [1.18, 0.558, 23.245], [5.174, 0.645, 19.584], [7.9, 0.57, 21.865], [4.94, 5.554, 16.218], [9.552, 9.195, 19.97], [6.432, 0.565, 23.259], [7.49, 9.564, 17.627], [3.772, 5.803, 22.154], [3.953, 9.336, 19.992], [2.325, 9.305, 23.672], [1.165, 5.36, 19.135], [5.134, 5.807, 23.636], [3.899, 5.927, 20.043], [2.327, 5.803, 23.673], [6.371, 0.904, 17.748], [7.58, 5.819, 23.686], [2.33, 2.304, 23.672], [9.1, 5.913, 20.015], [5.184, 4.063, 21.671], [1.183, 7.556, 23.25], [5.181, 0.56, 21.673], [1.182, 4.056, 23.248], [2.706, 9.381, 17.939], [10.261, 3.877, 14.879], [5.138, 2.315, 23.628], [3.268, 9.684, 16.065], [7.91, 5.862, 18.421], [10.496, 7.372, 19.532], [8.934, 0.521, 17.895], [7.774, 2.274, 18.364], [6.032, 9.516, 16.244], [10.21, 0.256, 15.825], [10.427, 0.57, 21.661], [8.65, 2.686, 16.602], [10.432, 7.564, 21.666], [5.185, 7.555, 21.676], [10.385, 9.319, 23.619], [6.431, 4.065, 23.261], [9.018, 5.819, 22.154], [0.688, 9.658, 14.553], [7.903, 7.567, 21.868], [7.58, 2.316, 23.681], [7.577, 9.316, 23.678], [6.482, 9.5, 19.484], [5.275, 4.142, 19.527], [8.903, 9.135, 16.173], [2.654, 0.555, 21.857], [10.386, 5.813, 23.627], [9.019, 2.106, 19.934], [9.016, 2.32, 22.15], [3.77, 9.306, 22.155], [1.852, 7.846, 19.046], [10.315, 0.564, 19.426], [3.504, 4.208, 18.304], [10.429, 4.067, 21.665], [2.658, 7.554, 21.864], [7.902, 4.072, 21.87], [2.654, 4.055, 21.859], [3.795, 2.506, 20.114], [10.388, 2.315, 23.621], [6.433, 7.563, 23.263], [3.77, 2.307, 22.15], [4.688, 0.534, 16.273], [7.255, 1.982, 12.757], [4.251, 7.673, 17.869], [3.495, 5.67, 13.894], [5.992, 3.476, 9.777], [9.621, 5.126, 10.673], [4.696, 2.346, 15.706], [9.094, 7.176, 15.774], [1.777, 6.206, 14.776], [3.81, 0.614, 18.126], [2.016, 6.927, 16.564], [0.874, -0.344, 17.859], [1.013, 1.78, 15.93], [2.82, 6.162, 18.206], [1.566, 2.596, 13.465], [1.148, 2.043, 19.327], [4.34, 4.149, 14.983], [10.385, 6.589, 14.47], [4.045, 7.216, 12.679], [5.32, 3.704, 13.339], [2.239, 4.166, 15.449]]}, "run_times": ["melt and quench of 2 cells with the learned potential PET-MAD, 64 runs (165 atoms): 2,116 to 9,102 s each on 4 vCPUs (AMD EPYC, Intel Xeon).", "r²SCAN relaxation, 128 runs (165 atoms): 138 to 1,027 s each on 16 vCPUs (AMD EPYC, Intel Xeon).", "HSE06 single point, 4 runs (165 atoms): 750 to 912 s each on 16 vCPUs (Intel Xeon)."]}